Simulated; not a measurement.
{"formula": "La2ScRh3Sb4", "space_group": "P-4m2", "property": "Mössbauer parameters", "of": {"nucleus": "121Sb"}, "method": {"name": "r²SCAN", "program": "dft", "known_error": "In our tests its isomer shifts missed 16 measured ones by 0.5 mm/s on average, and its quadrupole couplings missed 83 measured ones of various elements, three of them Sb's, by 10% in the median."}, "notes": ["The parameters are for atoms at rest. Velocities are for the γ ray of 37.13 keV. The coupling is eQVzz, for the ground level's tabulated quadrupole moment Q of −543 mb (Stone, IAEA, INDC(NDS)-0833, 2021). A site's number counts its element's sites in the structure's order.", "The isomer shift is against InSb, from the density at the nucleus by a straight line that is fitted to the measured shifts of 16 sites. In our tests that line put InSb itself at +0.47 mm/s, and not at zero. How well it ranks similar crystals hasn't been tested.", "Spin–orbit coupling is left out, which can move the gradients at and beside Sb. In our tests it moved some heavy elements' by next to nothing, and Bi's in Bi₂Se₃ by over half."], "values": {"sites": {"Sb1": {"isomer_shift_mm_per_s": 1.32, "quadrupole_coupling_mm_per_s": 7.11, "Vzz_1e21_V_per_m2": -16.2, "asymmetry": 0, "Vzz_axis": "along c"}, "Sb2": {"isomer_shift_mm_per_s": 1.41, "quadrupole_coupling_mm_per_s": 7.61, "Vzz_1e21_V_per_m2": -17.4, "asymmetry": 0, "Vzz_axis": "along c"}, "Sb3": {"isomer_shift_mm_per_s": 1.92, "quadrupole_coupling_mm_per_s": 5.18, "Vzz_1e21_V_per_m2": -11.8, "asymmetry": 0.8, "Vzz_axis": "at right angles to c"}}, "mean_isomer_shift_mm_per_s": 1.64}, "structure": {"cell": {"a": 4.542, "c": 11.168}, "sites": [["La", "2g", 0, 0.5, 0.266], ["Sc", "1a", 0, 0, 0], ["Rh", "1b", 0.5, 0.5, 0], ["Rh", "2g", 0, 0.5, 0.6151], ["Sb", "1c", 0.5, 0.5, 0.5], ["Sb", "1d", 0, 0, 0.5], ["Sb", "2g", 0, 0.5, 0.8516]], "relaxed_in": "r²SCAN", "starting_structure": "a calculated one from the Alexandria database"}, "ground_state": {"method": "r²SCAN", "program": "dft", "energy_above_hull_meV_per_atom": 106, "magnetic_order": "none"}, "notes_on_the_results": {"notes": ["By Löwdin's projections, Sb1's valence shell holds 1.53 s and 3.34 p electrons, of which the p orbital along the axis of Vzz holds 1.25 electrons, and the two across it 1.05 each on average; Sb2's valence shell holds 1.52 s and 3.34 p electrons, of which the p orbital along the axis of Vzz holds 1.25 electrons, and the two across it 1.04 each on average; Sb3's valence shell holds 1.52 s and 3.78 p electrons, of which the p orbital along the axis of Vzz holds 1.32 electrons, and the two across it 1.23 each on average. These counts move charge from anions to cations, so they compare only between sites with like neighbours, and to about 0.03 electron. In our tests such counts followed large changes of a gradient, but not always those of about 10%. In a few test crystals an s electron was worth about −19 mm/s of shift, and a p electron +1."]}, "run_times": {"this_property": ["r²SCAN single point with electric field gradients (10 atoms, 1,620 k-points): 23 s on 16 vCPUs (AMD EPYC).", "r²SCAN single point with electric field gradients (10 atoms, 784 k-points): 91 s on 4 vCPUs (Intel Xeon).", "r²SCAN single point (10 atoms, 384 k-points): 72 s on 4 vCPUs (Intel Xeon).", "Together these used 17 vCPU-minutes."]}}